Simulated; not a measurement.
{"formula": "NiMnCl4", "space_group": "P2/m", "property": "Bader charges", "method": {"name": "r²SCAN+U+rVV10 (U = 2.4 eV on Ni and 1.7 eV on Mn), with Bader's analysis of the density", "program": "our DFT code", "known_error": "In our tests on over 100 crystals, our DFT code's and VASP's mean charges of an element differed by 0.01 e in the median, and by about 0.3 e at most, in perchlorates, where our DFT code's match a calculation with all the electrons."}, "notes": ["A Bader charge is not an oxidation state: in a salt it's usually smaller, and in an alloy it also counts how the atoms share the space.", "Our own script averages the atoms' charges, and gives any maximum of the density on a bond between two like atoms of a non-metal or metalloid to those atoms.", "The remaining notes are on the crystal's structure and ground state.", "In our tests on five chlorides and bromides, the gap in r²SCAN with a U was up to 1.5 eV too narrow.", "r²SCAN+U+rVV10 can choose the wrong magnetic order, or give one to a crystal that really has none."], "structure": {"cell": {"a": 6.209, "b": 3.567, "c": 5.784, "beta": 89.78}, "sites": [["Ni", "1a", 0, 0, 0], ["Mn", "1e", 0.5, 0.5, 0], ["Cl", "2m", 0.3208, 0, 0.7599], ["Cl", "2n", 0.1539, 0.5, 0.2317]], "relaxed_in": "r²SCAN+U+rVV10 (U = 2.4 eV on Ni and 1.7 eV on Mn)", "starting_structure": "a calculated one from the Alexandria database"}, "values": {"mean_charges_e": {"Ni": 1.17, "Mn": 1.44, "Cl": -0.65}, "mean_basin_volumes_Å3": {"Ni": 10.2, "Mn": 11.0, "Cl": 26.7}}, "ground_state": {"method": "r²SCAN+U+rVV10", "program": "our DFT code", "energy_above_hull_meV_per_atom": 12, "magnetic_order": "antiferromagnetic"}, "run_times": {"this_property": ["Our DFT code, r²SCAN+U+rVV10 single point with Bader charges (12 atoms, 144 k-points, spin-polarised): 30 s on 16 vCPUs (Intel Xeon)."]}}